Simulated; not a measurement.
{"formula": "Ag2Au2Zn7", "space_group": "C2/m", "property": "relaxed structure and formation energy", "method": {"name": "r²SCAN", "program": "dft", "known_error": "On alloys and other crystals with few anions or none in our tests, it missed measured formation enthalpies by 0.05 eV per atom and volumes by 1.5% on average. Its competing phases and elements may have used any of our builds. Put on one zero, their energies agreed within 0.13 meV per atom in nine of ten, but about one magnetic run in fifty ended in another state."}, "notes": ["A learned potential took the relaxation's first steps, and DFT finished it. No distortion of lower symmetry was looked for, except any that an order of spins or orbitals brings, so the crystal may be unstable against one.", "The values with spin–orbit coupling rest on a further run, with no atom moved. All the others leave it out.", "The hull is built from a list of measured and predicted phases of these elements, in the same method. Most of those were relaxed by a learned potential and then loosely by DFT, which in a few left the potential's cell as it was.", "In our tests the cohesive energies of 22 transition metals missed by 0.4 eV per atom on average, and a compound carries its elements' errors in proportion.", "The states at the Fermi level are averaged over about 0.1 eV.", "A label such as Zn1 counts that element's sites, in the structure's order.", "The formation energy is relative to fcc Ag, fcc Au and hcp Zn.", "Our list of phases has no other structure of this formula, so none was compared."], "values": {"formation_energy_eV_per_atom": -0.109, "energy_above_hull_meV_per_atom": 32, "cohesive_energy_eV_per_atom": 2.19, "band_gap_eV": 0.0, "states_at_fermi_level_per_eV_per_atom": 0.23, "unenhanced_sommerfeld_coefficient_mJ_per_K2_per_mol_of_atoms": 0.54, "density_g_per_cm3": 10.63, "volume_Å3_per_atom": 15.15, "magnetic_order": "none", "formation_energy_with_spin_orbit_eV_per_atom": -0.117, "band_gap_with_spin_orbit_eV": 0.0, "states_at_fermi_level_with_spin_orbit_per_eV_per_atom": 0.23, "dimensions_of_bonding": 3, "is_polar": false, "nearest_neighbours_Å": {"Au–Zn": 2.7, "Ag–Zn": 2.72}, "neighbours": {"Ag": "9 Zn at 2.72 to 2.78 Å, 2 Au at 2.94 and 2.98 Å and 1 Ag at 2.95 Å [cuboctahedron]", "Au": "10 Zn at 2.70 to 2.83 Å and 2 Ag at 2.94 and 2.98 Å [cuboctahedron]", "Zn1": "4 Ag at 2.74 Å, 4 Au at 2.83 Å and 4 Zn (2 at 2.86 and 2 at 2.87 Å) [cuboctahedron]", "Zn2": "2 Au at 2.72 Å, 4 Ag (2 at 2.73 and 2 at 2.76 Å) and 6 Zn at 2.74 to 2.92 Å [cuboctahedron]", "Zn3": "2 Ag at 2.72 Å, 7 Zn (4 at 2.73, 1 at 2.87 and 2 at 2.92 Å) and 3 Au (2 at 2.75 and 1 at 2.77 Å) [cuboctahedron]", "Zn4": "3 Au (2 at 2.70 and 1 at 2.77 Å), 8 Zn at 2.73 to 2.92 Å and 1 Ag at 2.78 Å [cuboctahedron]"}, "shortest_distances_of_other_pairs_Å": {"Au–Au": 3.68}, "lowest_mixture_of_other_formulas": [{"formula": "AuZn3", "space_group": "Pm-3n", "share_of_atoms": 0.727, "formation_energy_eV_per_atom": -0.18, "structure_is_from": "the Materials Project"}, {"formula": "Ag2Zn", "space_group": "P-62m", "share_of_atoms": 0.273, "formation_energy_eV_per_atom": -0.038, "structure_is_from": "Alexandria"}], "energy_above_that_mixture_meV_per_atom": 32}, "structure": {"cell": {"a": 14.603, "b": 3.677, "c": 6.411, "beta": 104.42}, "sites": [["Ag", "4i", 0.4506, 0, 0.2694], ["Au", "4i", 0.3564, 0, 0.8069], ["Zn", "2a", 0, 0, 0], ["Zn", "4i", 0.089, 0, 0.4502], ["Zn", "4i", 0.183, 0, 0.9091], ["Zn", "4i", 0.2758, 0, 0.3681]], "relaxed_in": "r²SCAN", "before_relaxation": {"source": "a calculated one from the Alexandria database", "space_group": "C2/m", "cell": {"a": 14.591, "b": 3.858, "c": 6.367, "beta": 104.09}, "sites": [["Ag", "4i", 0.4505, 0, 0.2695], ["Au", "4i", 0.3561, 0, 0.8052], ["Zn", "2a", 0, 0, 0], ["Zn", "4i", 0.0881, 0, 0.4493], ["Zn", "4i", 0.1821, 0, 0.909], ["Zn", "4i", 0.2747, 0, 0.3651]]}}, "notes_on_the_results": {"notes": ["No lower state came from starting with parallel spins."]}, "run_times": {"relaxation_and_ground_state": ["The learned potential PET-MAD, first guess at the structure, which DFT may not use (11 atoms): 11 s on 4 vCPUs (AMD EPYC).", "r²SCAN single point, 2 runs (11 atoms): 12 s (200 k-points, light settings) and 17 s (72 k-points, spin-polarised) on 4 vCPUs (AMD EPYC).", "r²SCAN single point, 3 runs (11 atoms): from 9 s (200 k-points, spin-polarised, light settings) to 13 s (600 k-points) on 16 vCPUs (AMD EPYC), summing to 33 s.", "r²SCAN relaxation, 2 runs (11 atoms): 14 s (240 k-points, 6 steps) and 42 s (600 k-points, 9 steps) on 16 vCPUs (AMD EPYC).", "r²SCAN single point with band energies (11 atoms, 288 k-points, bands at 372 k-points): 16 s on 16 vCPUs (AMD EPYC).", "r²SCAN single point with density of states (11 atoms, 135 k-points, 1,080-point k-mesh for the density of states): 12 s on 16 vCPUs (AMD EPYC).", "r²SCAN+SOC single point with density of states (11 atoms, 135 k-points, 1,080-point k-mesh for the density of states): 58 s on 16 vCPUs (AMD EPYC).", "Together these used 49 vCPU-minutes."]}}